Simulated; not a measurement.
{"formula": "CsYGeS3", "space_group": "P2_1/m", "property": "band gap", "method": {"name": "HSE06, without phonons or spin–orbit coupling, but for the values that name the coupling", "program": "dft", "known_error": "In our tests on 150 semiconductors to which it gave 1 to 4 eV, HSE06 missed the measured gap by 0.3 eV on average, and was up to about 1 eV too narrow in ionic ones."}, "notes": ["HSE06's band edges were sought on its k-mesh, at points where the ground state's bands lie at or near their edges, and where its own levels pointed to a narrower gap. So a place that symmetry doesn't fix is usually taken from those bands, and is only rough.", "Coordinates of k are in the reciprocal axes of the conventional cell."], "values": {"band_gap_eV": 1.74, "gap_type": "indirect", "valence_top_at": "near k = (0.04, 0.11, −0.05)", "conduction_bottom_at": "Γ", "least_direct_gap_eV": 1.86, "least_direct_gap_at": "Γ", "band_gap_with_spin_orbit_eV": 1.73}, "structure": {"cell": {"a": 8.756, "b": 3.903, "c": 11.081, "beta": 112.06}, "sites": [["Cs", "2e", 0.2349, 0.25, 0.2779], ["Y", "2e", 0.6338, 0.25, 0.1545], ["Ge", "2e", 0.1309, 0.25, 0.5613], ["S", "2e", 0.1248, 0.25, 0.7674], ["S", "2e", 0.5963, 0.25, 0.9016], ["S", "2e", 0.6786, 0.25, 0.4153]], "relaxed_in": "r²SCAN+rVV10", "starting_structure": "a calculated one from the Open Quantum Materials Database"}, "ground_state": {"method": "r²SCAN+rVV10", "program": "dft", "energy_above_hull_meV_per_atom": 48, "band_gap_eV": 1.36, "magnetic_order": "none"}, "notes_on_the_results": {"notes": ["At their nearest, the two edges' k-points lie 0.18 Å⁻¹ apart.", "The gap with spin–orbit coupling is HSE06's, less the 0.01 eV that the coupling takes from the gap in r²SCAN on this structure."]}, "run_times": {"this_property": ["HSE06 single point with band energies (12 atoms, 48 k-points, bands at 3 k-points): 43 s on 16 vCPUs (Intel Xeon).", "r²SCAN single point, 2 runs (12 atoms): 9 s (30 k-points) and 14 s (120 k-points) on 4 vCPUs.", "r²SCAN single point with band energies (12 atoms, 30 k-points, bands at 69 k-points): 5 s on 16 vCPUs (AMD EPYC).", "r²SCAN single point with band energies, 2 runs (12 atoms, 30 k-points): 14 s (bands at 15 k-points) and 17 s (bands at 34 k-points) on 4 vCPUs (Intel Xeon).", "r²SCAN+SOC single point with band energies (12 atoms, 30 k-points, with a search for the band edges over many further k-points): 7 s on 16 vCPUs (AMD EPYC).", "Together these used 18 vCPU-minutes.", "Of these, the runs added for a study of the band edges with spin–orbit coupling (methods run: r²SCAN, r²SCAN+SOC) used 6.8 vCPU-minutes.", "A calculation may also rest on runs that weren't added for it."]}}